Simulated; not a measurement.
{"formula": "Zn3Fe2O7", "space_group": "Cmc2_1", "property": "Bader charges", "method": {"name": "r²SCAN+U (U = 2.5 eV on Fe), with Bader's analysis of the density", "program": "our DFT code", "known_error": "In our tests on over 100 crystals, our DFT code's and VASP's mean charges of an element differed by 0.01 e in the median, and by about 0.3 e at most, in perchlorates, where our DFT code's match a calculation with all the electrons."}, "notes": ["Sites are numbered by element in the order of the structure's list, and are given only where an element's atoms differ by 0.05 e or more.", "A Bader charge is not an oxidation state: in a salt it's usually smaller, and in an alloy it also counts how the atoms share the space.", "Our own script averages the atoms' charges, and gives any maximum of the density on a bond between two like atoms of a non-metal or metalloid to those atoms.", "The remaining notes are on the crystal's structure and ground state.", "In our tests on oxides, the gap in r²SCAN with a U missed measured ones by 0.5 eV on average, and was about as often too wide as too narrow.", "r²SCAN+U can choose the wrong magnetic order, or give one to a crystal that really has none."], "values": {"mean_charges_e": {"Zn": 1.37, "Fe": 1.96, "O": -1.15}, "charges_of_unlike_sites_e": {"O1": -1.17, "O2": -1.15, "O3": -1.12, "O4": -1.16}, "mean_basin_volumes_Å3": {"Zn": 9.0, "Fe": 6.9, "O": 11.1}}, "structure": {"cell": {"a": 17.679, "b": 5.248, "c": 5.121}, "sites": [["Zn", "4a", 0, 0.2261, 0], ["Zn", "8b", 0.196, 0.2685, 0.0718], ["Fe", "8b", 0.1035, 0.2579, 0.526], ["O", "4a", 0, 0.1449, 0.61], ["O", "8b", 0.0784, 0.4045, 0.2083], ["O", "8b", 0.1331, 0.0774, 0.816], ["O", "8b", 0.2044, 0.3621, 0.4588]], "relaxed_in": "r²SCAN+U (U = 2.5 eV on Fe)", "starting_structure": "a calculated one from the Alexandria database"}, "ground_state": {"method": "r²SCAN+U", "program": "our DFT code", "energy_above_hull_meV_per_atom": 116, "magnetic_order": "antiferromagnetic"}, "run_times": {"this_property": ["Our DFT code, r²SCAN+U single point with Bader charges (48 atoms, 96 k-points, spin-polarised): 2.4 min on 16 vCPUs (AMD EPYC)."]}}